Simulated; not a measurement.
{"formula": "Hf3TiN4", "space_group": "Pm-3m", "property": "vacancy", "of": {"defect": "N vacancy", "site": ["N", "3d", 0.5, 0, 0], "charge": 0}, "method": {"name": "r²SCAN supercell, relaxed in a fixed cell", "program": "dft", "known_error": "In 25 pure metals the vacancy's energy was 0.3 eV from the measured one on average and up to 1.1 eV off; no alloy or metallic compound was checked, and of magnetic compounds only two oxides, whose O vacancies were 0.3 and 0.9 eV too high."}, "notes": ["It is in an antiferromagnetic supercell of 96 atoms that repeats every 10.0 Å.", "In the compound the chemical potential of N is at most its element's, and wherever it is lower, the vacancy costs less by as much.", "An element's sites are numbered in the order in which the structure lists them.", "The values leave out spin–orbit coupling."], "caution": "The crystal's structure or ground state is in some doubt; see the notes after the results.", "values": {"formation_energy_with_its_atom_put_in_its_element_eV": 3.33, "the_same_with_no_atom_moved_eV": 3.45, "element_as": "N₂ molecules", "change_of_net_moment_muB": 0.0}, "structure": {"cell": {"a": 4.469}, "sites": [["Hf", "3c", 0, 0.5, 0.5], ["Ti", "1a", 0, 0, 0], ["N", "1b", 0.5, 0.5, 0.5], ["N", "3d", 0.5, 0, 0]], "relaxed_in": "r²SCAN", "starting_structure": "an ordered model of a disordered alloy, made by putting other elements into a structure from the Materials Project or the Crystallography Open Database and relaxing it with the learned potential PET-OMat"}, "ground_state": {"method": "r²SCAN", "program": "dft", "energy_above_hull_meV_per_atom": 42, "magnetic_order": "antiferromagnetic"}, "notes_on_the_results": {"notes": ["Of the sites that DFT relaxed, the cheapest is N2.", "Relaxing moves the nearest atoms: 4 Hf by 0.02 Å outwards on average; 2 Ti by 0.02 Å outwards on average.", "A learned potential (PET-OMat) gave DFT its first guesses, and found no other low minimum by pushing the atoms around this vacancy. Also relaxed: another N2, 0.04 eV higher (its largest move is Ti's 0.05 Å); N1, 0.26 eV higher (its largest move is Ti's 0.09 Å). Part of that comparison is only on the relaxation's coarser k-points.", "The remaining notes are on the crystal's structure and ground state.", "Only some starts reach its moments, and DFT often gives such a metal moments that the real one lacks, so this one's may not be real.", "Relaxing the crystal in its magnetic order failed or led to another order, so its structure is not its own minimum."]}, "run_times": {"this_property": ["The learned potential PET-OMat, relaxations of a supercell with a vacancy (95 atoms, 3 defect positions): 42 s on 16 vCPUs (AMD EPYC).", "r²SCAN relaxation in a fixed cell, 4 runs (18 k-points, spin-polarised): from 4.0 min to 12 min (both of those: 95 atoms, 5 steps) on 16 vCPUs (AMD EPYC), summing to 31 min.", "r²SCAN single point, 5 runs (spin-polarised): from 31 s (16 atoms, 108 k-points) to 5.3 min (95 atoms, 18 k-points) on 16 vCPUs (AMD EPYC), summing to 13 min.", "r²SCAN single point, 2 runs (95 atoms, 144 k-points, spin-polarised): 9.1 to 42 min each on 32 vCPUs.", "Together these used 39 vCPU-hours.", "Its runs, timed or not, include those on the perfect crystal, but not any shared ones behind its element's energy."]}}